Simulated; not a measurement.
{"formula": "C17H16O4", "space_group": "P1", "property": "effective masses", "method": {"name": "r²SCAN+rVV10 without spin–orbit coupling or phonons, as the bare bands' conductivity masses, averaged over each edge's carriers at 300 K", "program": "The DFT code and BoltzTraP2 26.3.1"}, "notes": ["A carrier's mass is the harmonic mean over directions.", "The distance to the next band is the least at one k-point, among the states within 0.1 eV of the edge.", "Values are capped at 50 mₑ. A heavier mass is only rough, and the interpolation's noise can make it far too light.", "Coordinates of k are in the reciprocal axes of the conventional cell.", "The remaining notes are on the crystal's structure and ground state.", "In a crystal of molecules, the gap in r²SCAN+rVV10 was typically 35 to 45% narrower than by G₀W₀ in our tests."], "caution": "Some of these results are doubtful; see the notes after them.", "values": {"electron_mass_mₑ": 6.5, "electron_masses_by_direction_mₑ": {"at 2° from a": 2.3, "at 3° from the normal to the ac plane": 42, "normal to the ab plane": "over 50"}, "electron_density_of_states_mass_mₑ": 8.3, "effective_density_of_conduction_states_at_300_K_per_cm3": 6e+20, "conduction_bottom_at": "zone-boundary point k = (0, 0, 0.5)", "distance_to_the_next_conduction_band_eV": 0.37, "hole_mass_mₑ": 5.2, "hole_masses_by_direction_mₑ": {"along a": 1.9, "at 7° from the normal to the ab plane": 24, "at 11° from the normal to the ac plane": "over 50"}, "hole_density_of_states_mass_mₑ": 7.6, "effective_density_of_valence_states_at_300_K_per_cm3": 5.3e+20, "valence_top_at": "zone-boundary point k = (0.5, −0.5, 0)", "distance_to_the_next_valence_band_eV": 0.35}, "structure": {"cell": {"a": 4.574, "b": 8.067, "c": 9.06, "alpha": 92.71, "beta": 94.5, "gamma": 104.85}, "sites": [["C", "1a", 0, 0, 0], ["C", "1a", -0.0127, 0.3733, 0.5214], ["C", "1a", 0.0762, 0.378, 0.221], ["C", "1a", 0.1124, 0.2523, 0.4539], ["C", "1a", 0.1553, 0.2516, 0.3035], ["C", "1a", 0.268, 0.1108, 0.2319], ["C", "1a", 0.2891, 0.1264, 0.0635], ["C", "1a", 0.3241, 0.3084, 0.0185], ["C", "1a", 0.4668, 0.7444, 0.9421], ["C", "1a", 0.5608, 0.8909, 0.5709], ["C", "1a", 0.5926, 0.8403, 0.8272], ["C", "1a", 0.6046, 0.7756, 0.0867], ["C", "1a", 0.7974, 0.4747, 0.7344], ["C", "1a", 0.8618, 0.9713, 0.8559], ["C", "1a", 0.8749, 0.9033, 0.1127], ["C", "1a", 0.9116, 0.5, 0.438], ["C", "1a", 0.9609, 0.5026, 0.289], ["H", "1a", 0.1718, 0.1548, 0.5198], ["H", "1a", 0.296, 0.3103, 0.8981], ["H", "1a", 0.2554, 0.6462, 0.9184], ["H", "1a", 0.4051, 0.8395, 0.4725], ["H", "1a", 0.4857, 0.0856, 0.0293], ["H", "1a", 0.4801, 0.1011, 0.2907], ["H", "1a", 0.5483, 0.3899, 0.06], ["H", "1a", 0.4994, 0.7036, 0.1753], ["H", "1a", 0.5817, 0.0286, 0.5907], ["H", "1a", 0.564, 0.4512, 0.6837], ["H", "1a", 0.786, 0.8734, 0.5539], ["H", "1a", 0.7983, 0.4489, 0.851], ["H", "1a", 0.8149, 0.5959, 0.4873], ["H", "1a", 0.9192, 0.6083, 0.7239], ["H", "1a", 0.96, 0.0499, 0.7695], ["H", "1a", 0.9094, 0.6016, 0.223], ["O", "1a", 0.0446, 0.9463, 0.2468], ["O", "1a", 0.098, 0.3839, 0.0716], ["O", "1a", 0.4354, 0.7976, 0.6902], ["O", "1a", 0.9486, 0.3597, 0.6682]], "relaxed_in": "r²SCAN+rVV10", "starting_structure": "a measured one from the Crystallography Open Database"}, "ground_state": {"method": "r²SCAN+rVV10", "program": "dft", "energy_above_hull_meV_per_atom": 229, "magnetic_order": "none"}, "notes_on_the_results": {"notes": ["Electrons, whose edge lies at the zone-boundary point k = (0, 0, 0.5): 2.32 mₑ at 2° from a, 41.5 at 3° from the normal to the ac plane and 110 normal to the ab plane, with a harmonic mean of 6.47. Their density-of-states mass, with all bands and valleys, is 8.33 mₑ. At the edge's own wavevector, the next band lies 0.46 eV higher. Among the states within 0.1 eV of the edge, that vertical distance falls to about 0.37 eV.", "Holes, whose edge lies at the zone-boundary point k = (0.5, −0.5, 0): 1.91 mₑ along a, 24.5 at 7° from the normal to the ab plane and 76 at 11° from the normal to the ac plane, with a harmonic mean of 5.18. Their density-of-states mass, with all bands and valleys, is 7.61 mₑ. At the edge's own wavevector, the next band lies 0.48 eV lower. Among the states within 0.1 eV of the edge, that vertical distance falls to about 0.35 eV.", "HSE06 puts the valence top at zone-boundary point k = (0.5, 0, 0), so the holes' masses may differ from these.", "The remaining notes are on the crystal's structure and ground state.", "Its volume ends 7% smaller than in the measured structure from which it began. The calculation leaves out thermal and zero-point expansion."], "on_the_method": {"known_error": "We have no test on crystals of molecules or on bands as narrow as its electrons' and holes', whose masses depend strongly on the functional, and whose real carriers often hop as small polarons."}}, "run_times": {"this_property": ["r²SCAN+rVV10 single point with band energies, 5 runs (37 atoms, 30 k-points): from 9 s (bands at 1 k-point) to 34 s (bands at 320 k-points) on 16 vCPUs (AMD EPYC), summing to 1.8 min.", "BoltzTraP2, band interpolation and Boltzmann transport (37 atoms, 4 bands, 345 irreducible k-points): 4 s on 4 vCPUs (AMD EPYC).", "Together these used 29 vCPU-minutes."]}}